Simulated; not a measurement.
{"formula": "Y4CoAg3", "space_group": "P4/mmm", "property": "Bader charges", "method": {"name": "r²SCAN, with Bader's analysis of the density", "program": "our DFT code", "known_error": "In our tests on over 100 crystals, our DFT code's and VASP's mean charges of an element differed by 0.01 e in the median, and by about 0.3 e at most, in perchlorates, where our DFT code's match a calculation with all the electrons."}, "notes": ["Sites are numbered by element in the order of the structure's list, and are given only where an element's atoms differ by 0.05 e or more.", "A Bader charge is not an oxidation state: in a salt it's usually smaller, and in an alloy it also counts how the atoms share the space.", "Our own script averages the atoms' charges, and gives any maximum of the density on a bond between two like atoms of a non-metal or metalloid to those atoms.", "Electrons between the atoms, as in an electride, count as an atom's unless the density has a maximum there.", "The remaining notes are on the crystal's structure and ground state.", "r²SCAN puts the magnetic metals Cr, Fe and Co too low in energy beside many of their compounds, so one that has been made can seem unstable, most of all where that element is among its competing phases.", "r²SCAN can give a metal moments that are too large, or that the real one lacks, and can choose the wrong order."], "caution": "The crystal's structure or ground state is in some doubt; see the notes after the results.", "values": {"mean_charges_e": {"Y": 1.54, "Co": -1.59, "Ag": -1.53}, "charges_of_unlike_sites_e": {"Y1": 1.5, "Y2": 1.59, "Ag1": -1.58, "Ag2": -1.51}, "mean_basin_volumes_Å3": {"Y": 16.9, "Co": 25.6, "Ag": 29.7}}, "structure": {"cell": {"a": 3.551, "c": 14.456}, "sites": [["Y", "2g", 0, 0, 0.1127], ["Y", "2g", 0, 0, 0.3722], ["Co", "1c", 0.5, 0.5, 0], ["Ag", "1d", 0.5, 0.5, 0.5], ["Ag", "2h", 0.5, 0.5, 0.2434]], "relaxed_in": "r²SCAN", "starting_structure": "a calculated one from the Alexandria database"}, "ground_state": {"method": "r²SCAN", "program": "our DFT code", "energy_above_hull_meV_per_atom": 5, "magnetic_order": "ferromagnetic", "kind_of_order_is_decided_in_this_method": false}, "notes_on_the_results": {"notes": ["The remaining notes are on the crystal's structure and ground state.", "The magnetic order is undecided, since the lowest states are too close to rank with confidence."]}, "run_times": {"this_property": ["Our DFT code, r²SCAN single point with Bader charges (8 atoms, 484 k-points, spin-polarised): 76 s on 4 vCPUs (AMD EPYC)."]}}